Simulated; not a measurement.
{"material": "amorphous SiO₂/largely crystalline HfO₂ with an oxide layer of 50% Ce and 50% Gd, at 10.9×10¹⁴ cations/cm²", "family": "thinner and thicker dipole layers between amorphous silica and largely crystalline hafnia", "design": {"dopant": "Ce", "codopant": "Gd", "share": 50, "cations": 12}, "added_cations_1e14_per_cm2": {"Ce": 5.44, "Gd": 5.44}, "method": "Learned potentials made this structure. NEP89 quenched the two films, and PET-MAD relaxed them, and then, with every mass set to 25 u, melted the middle of the stack at 5000 K, held it at 3200 K for 4.5 ps, cooled it to 1400 K in 9 ps and then to 100 K, and relaxed it. r²SCAN in VASP at 420 eV (PAW, Γ point, dipole correction) then relaxed it for up to 12 steps, towards 0.12 eV/Å. Atoms tagged 0 stayed where the potentials put them, and those tagged 2 moved as one body. A threshold shift is the vacuum step of a blank, which is the same stack with a layer of HfO₂, less this stack's. The learned potential is poor for open 4f shells, so it melted Y in place of Gd, and only the DFT relaxation tells the two apart. There Gd is trivalent, with its 4f electrons held in the core, so their levels are left out of the gap. Our DFT code has no PAW file of Eu, Gd or Yb with 4f in the core, so VASP calculated these cells. The undoped ones are our DFT code's. The blank's layer has as many cations as this one. What HSE06 adds to the blank is taken from a blank with eight. No cell was tested for whether bonds still join the silica to the hafnia.", "check_against_measurements": "At this dose the method failed its check. With La, Al and Y, mean shifts from the blank were 0.37 V off, where predicting no shift gives 0.29, though the three came out in the measured order. From the stack with no layer, which wasn't the check's zero, they were 0.20 V off. The measured values were interpolated or scaled from other doses, and the other elements and quantities are unchecked at this one. No measured shift was compared for Ce. Measured with Gd alone, in other stacks: about −0.35 V from a cap of unknown dose, though +0.11 V without the gate's silicon overlayer (Caraveo-Frescas et al., Applied Physics Letters, 2012).", "limits": "There is no silicon channel, gate metal or fixed charge, and the layer was put at the interface by hand. The potentials have no explicit long-range electrostatics. PET-MAD's energies favour large dipoles more than r²SCAN's do, so it probably exaggerates differences between layers. The slab's free faces can set its gap. The melt's height is fixed by an assumed volume for each oxide, which the added thickness mostly repeats.", "note": "This is one small glass. Its step scatters from glass to glass by 0.6 to 1.2 V, depending on the layer, so only the mean of many is a prediction. A state's shares are of its weight inside VASP's PAW spheres, and another division would give other shares.", "zero_of_the_shifts": "The blank only adds HfO₂ to HfO₂, which should shift nothing, yet its vacuum step lies 0.41 ± 0.05 V from that of the stack with no layer, for an unknown cause. So the zero of these shifts is unsure by about that much, and those from the blank were mostly more negative than the measured ones.", "threshold_shift_of_all_cells_V": {"mean": -0.702, "standard_error": 0.07, "cells": 125, "mean_from_the_stack_with_no_layer": -0.285}, "r2SCAN": {"vacuum_step_hafnia_less_silica_eV": -2.448, "slab_gap_eV": 0.296, "highest_filled_state_shares": {"O": 0.95, "Si": 0.0, "Hf": 0.0, "Gd": 0.04, "Ce": 0.01}, "lowest_empty_state_shares": {"O": 0.01, "Si": 0.0, "Hf": 0.0, "Gd": 0.0, "Ce": 0.99}, "threshold_shift_V": 1.748, "largest_force_left_eV_per_angstrom": 0.198, "dopants": {"Ce": {"effective_coordination_number": 4.43, "oxygen_bond_angstrom": 2.21, "share_of_its_oxygens_on_Si": 0.41, "share_of_its_oxygens_on_Hf": 0.56}, "Gd": {"effective_coordination_number": 5.58, "oxygen_bond_angstrom": 2.297, "share_of_its_oxygens_on_Si": 0.56, "share_of_its_oxygens_on_Hf": 0.47}}, "Si_O_Si_bridges": 37, "oxygens_on_one_Si": 22, "O_O_bonds": 0}, "structure_from_the_learned_potentials": {"cell_angstrom": [10.5, 10.5, 31.0], "elements": "O O O O O O Si Si O Si Si O Si Si O O O Si O O O O O Si O Si O O O O O O Si O O Si Si Si O Si O O O O Si O O O Si O O Si Si Si O Si O O O Si O Si O O O Si O O O Si O O O Hf O Hf O O Hf O O O O O Hf Hf O O O O O O Hf O Hf O O O O Hf O O O O O O Hf Hf Hf Hf O O Hf O O O Hf Hf O O O Hf O O O Hf Hf Hf O Hf O O O Hf Hf O O Hf O O O O O Hf Gd Gd Gd Gd O O O O O O Gd O Ce O O O O Gd O O Ce O O Ce O O Ce Ce O Ce O O O", "tags": "010010110101110000001111100001100101110110010101000011100010001111111111211221122212122212112112111122211112121122222122212122222121121112112111111111111111111111111111111111111", "positions_angstrom": [[6.141, 8.973, 7.457], [2.717, 8.94, 14.805], [9.391, 1.949, 9.216], [10.166, 5.298, 6.41], [0.786, 7.806, 10.135], [6.963, 2.756, 8.569], [8.334, 3.215, 9.328], [0.614, 9.717, 19.006], [1.742, 6.793, 5.638], [4.589, 8.856, 10.674], [8.683, 5.002, 7.017], [8.773, 0.736, 11.283], [3.97, 2.386, 12.76], [3.09, 5.344, 13.165], [5.403, 3.307, 6.611], [3.148, 7.397, 7.815], [1.824, 9.548, 8.14], [3.17, 6.574, 6.411], [3.683, 3.306, 8.589], [4.172, 9.455, 9.206], [8.168, 3.306, 10.953], [0.118, 2.848, 11.904], [8.983, 7.833, 11.676], [3.172, 3.577, 10.102], [4.668, 7.275, 10.333], [0.199, 6.823, 6.161], [8.494, 9.266, 6.733], [4.538, 7.1, 5.682], [6.724, 8.22, 5.161], [9.103, 9.432, 16.864], [1.912, 4.948, 12.151], [7.877, 6.436, 6.795], [0.592, 8.653, 8.727], [1.581, 3.858, 9.941], [10.077, 9.801, 9.21], [9.034, 0.421, 9.665], [0.056, 8.048, 11.619], [6.592, 9.84, 15.769], [7.638, 0.006, 8.971], [9.369, 10.384, 15.579], [4.347, 6.036, 16.282], [3.407, 5.007, 6.662], [8.854, 4.558, 8.59], [4.091, 4.787, 10.685], [5.357, 8.448, 6.1], [5.446, 1.828, 12.768], [4.016, 9.436, 6.442], [7.661, 6.597, 14.414], [8.147, 7.855, 5.951], [7.968, 3.675, 6.331], [6.979, 1.038, 6.623], [7.304, 10.127, 7.444], [9.081, 2.289, 11.888], [5.256, 5.796, 10.105], [6.532, 8.313, 16.339], [4.506, 4.257, 7.578], [0.11, 7.644, 7.563], [5.345, 5.358, 8.491], [10.015, 5.119, 13.851], [3.329, 9.028, 7.89], [9.567, 7.525, 5.183], [6.842, 2.643, 6.959], [10.038, 5.308, 11.055], [1.09, 2.889, 16.095], [5.93, 9.465, 11.298], [0.717, 4.295, 11.256], [3.332, 2.412, 11.247], [0.205, 6.766, 15.798], [6.633, 5.625, 10.858], [0.59, 6.249, 14.288], [0.745, 7.367, 13.043], [2.105, 5.536, 14.534], [10.343, 3.566, 25.837], [4.26, 8.693, 19.06], [4.944, 3.447, 16.831], [10.341, 10.257, 24.311], [5.091, 9.138, 24.024], [6.6, 5.067, 22.235], [5.142, 1.827, 18.088], [5.091, 6.416, 23.825], [5.092, 3.887, 24.015], [6.839, 3.567, 25.834], [3.138, 1.63, 17.33], [8.591, 9.142, 24.019], [4.975, 3.992, 21.39], [6.841, 5.005, 24.305], [10.344, 6.373, 25.777], [10.339, 1.123, 25.788], [6.379, 2.423, 21.691], [1.59, 9.137, 24.02], [0.002, 5.109, 22.179], [3.194, 4.952, 22.112], [1.59, 7.664, 25.408], [3.594, 2.338, 21.821], [1.229, 2.804, 18.268], [8.592, 3.892, 24.022], [1.695, 9.852, 20.249], [6.633, 5.52, 17.985], [3.419, 6.87, 18.681], [8.139, 4.203, 18.287], [5.099, 1.166, 23.827], [8.591, 6.419, 23.822], [3.338, 8.813, 25.839], [6.752, 10.026, 22.122], [4.657, 3.377, 19.434], [9.416, 6.022, 18.57], [5.044, 0.859, 21.626], [1.591, 2.418, 25.413], [9.571, 6.042, 20.579], [5.09, 7.666, 25.411], [0.102, 2.454, 22.022], [4.795, 0.381, 19.677], [10.343, 5.003, 24.305], [3.342, 6.37, 25.78], [1.596, 6.414, 23.822], [10.339, 8.814, 25.836], [3.341, 10.251, 24.31], [4.664, 5.213, 18.199], [6.84, 6.373, 25.78], [6.842, 8.815, 25.837], [8.592, 1.171, 23.828], [1.62, 0.916, 21.647], [1.593, 3.885, 24.018], [0.752, 7.196, 20.376], [3.342, 3.564, 25.836], [3.342, 5.003, 24.306], [8.59, 7.669, 25.407], [5.093, 2.419, 25.41], [3.344, 1.122, 25.78], [8.684, 9.651, 21.38], [1.587, 1.164, 23.83], [3.934, 8.057, 21.141], [8.572, 4.512, 16.362], [6.841, 10.257, 24.312], [8.527, 2.692, 21.754], [8.535, 4.205, 20.459], [1.751, 2.216, 20.136], [8.592, 2.419, 25.414], [6.061, 8.228, 19.605], [10.472, 10.096, 22.212], [6.846, 1.124, 25.788], [3.263, 10.307, 22.252], [9.592, 9.527, 19.555], [1.51, 3.927, 21.438], [9.649, 3.225, 15.024], [8.281, 5.898, 12.16], [8.626, 0.867, 18.2], [2.134, 10.203, 16.531], [8.411, 7.601, 21.204], [2.491, 4.44, 17.655], [8.505, 2.205, 13.368], [7.95, 10.063, 14.733], [7.068, 2.49, 18.464], [9.094, 1.395, 16.12], [1.277, 6.401, 18.073], [3.974, 9.217, 17.195], [4.508, 7.707, 15.13], [0.412, 9.631, 11.907], [0.635, 0.631, 18.164], [9.772, 2.891, 18.336], [0.972, 4.652, 19.704], [6.768, 0.198, 12.763], [2.969, 1.61, 13.815], [4.085, 6.583, 13.231], [2.015, 10.024, 13.096], [5.504, 9.829, 14.555], [0.339, 10.332, 14.914], [3.121, 3.421, 15.736], [1.257, 8.657, 17.978], [5.149, 5.681, 20.263], [6.054, 7.18, 21.459], [8.28, 6.82, 16.224], [6.415, 0.446, 16.962], [2.039, 7.9, 21.825], [8.527, 1.08, 20.66], [3.381, 9.242, 11.735], [3.911, 3.93, 13.46]]}, "structure_after_r2SCAN": {"cell_angstrom": [10.5, 10.5, 31.0], "elements": "O O O O O O Si Si O Si Si O Si Si O O O Si O O O O O Si O Si O O O O O O Si O O Si Si Si O Si O O O O Si O O O Si O O Si Si Si O Si O O O Si O Si O O O Si O O O Si O O O Hf O Hf O O Hf O O O O O Hf Hf O O O O O O Hf O Hf O O O O Hf O O O O O O Hf Hf Hf Hf O O Hf O O O Hf Hf O O O Hf O O O Hf Hf Hf O Hf O O O Hf Hf O O Hf O O O O O Hf Gd Gd Gd Gd O O O O O O Gd O Ce O O O O Gd O O Ce O O Ce O O Ce Ce O Ce O O O", "tags": "010010110101110000001111100001100101110110010101000011100010001111111111211221122212122212112112111122211112121122222122212122222121121112112111111111111111111111111111111111111", "positions_angstrom": [[6.141, 8.973, 7.457], [3.016, 8.703, 14.754], [9.391, 1.949, 9.216], [10.166, 5.298, 6.41], [0.782, 7.79, 10.127], [6.963, 2.756, 8.569], [8.33, 3.215, 9.32], [0.877, 9.675, 18.837], [1.742, 6.793, 5.638], [4.679, 8.792, 10.604], [8.683, 5.002, 7.017], [8.815, 0.702, 11.26], [4.036, 2.24, 12.657], [3.147, 5.224, 12.978], [5.403, 3.307, 6.611], [3.148, 7.397, 7.815], [1.824, 9.548, 8.14], [3.17, 6.574, 6.411], [3.683, 3.306, 8.589], [4.172, 9.455, 9.206], [8.161, 3.271, 10.952], [0.094, 2.845, 11.949], [9.029, 7.814, 11.784], [3.142, 3.513, 10.081], [4.669, 7.222, 10.269], [0.199, 6.823, 6.161], [8.494, 9.266, 6.733], [4.538, 7.1, 5.682], [6.724, 8.22, 5.161], [9.326, 9.306, 16.794], [1.871, 4.877, 12.087], [7.877, 6.436, 6.795], [0.592, 8.653, 8.727], [1.544, 3.756, 9.9], [10.077, 9.801, 9.21], [9.042, 0.418, 9.636], [0.094, 8.047, 11.614], [6.807, 9.686, 15.706], [7.638, 0.006, 8.971], [9.587, 10.2, 15.474], [4.54, 5.762, 16.024], [3.407, 5.007, 6.662], [8.854, 4.558, 8.59], [4.034, 4.749, 10.691], [5.357, 8.448, 6.1], [5.52, 1.708, 12.6], [4.016, 9.436, 6.442], [7.31, 6.454, 14.347], [8.147, 7.855, 5.951], [7.968, 3.675, 6.331], [6.979, 1.038, 6.623], [7.304, 10.127, 7.444], [9.068, 2.25, 11.87], [5.23, 5.74, 10.093], [6.717, 8.179, 16.33], [4.506, 4.257, 7.578], [0.11, 7.644, 7.563], [5.345, 5.358, 8.491], [9.99, 5.251, 13.88], [3.329, 9.028, 7.89], [9.567, 7.525, 5.183], [6.842, 2.643, 6.959], [10.014, 5.264, 11.008], [1.317, 2.864, 15.955], [6.057, 9.336, 11.202], [0.682, 4.242, 11.188], [3.321, 2.312, 11.186], [0.416, 6.757, 15.748], [6.596, 5.539, 10.854], [0.731, 6.243, 14.225], [0.892, 7.359, 12.986], [2.208, 5.443, 14.4], [10.564, 3.466, 25.626], [4.62, 8.626, 18.841], [5.21, 3.311, 16.679], [10.562, 10.156, 24.101], [5.312, 9.038, 23.814], [6.813, 4.942, 22.02], [5.359, 1.692, 17.92], [5.312, 6.316, 23.614], [5.313, 3.786, 23.804], [7.06, 3.467, 25.624], [3.331, 1.651, 17.251], [8.812, 9.041, 23.808], [5.175, 3.845, 21.187], [7.062, 4.905, 24.094], [10.565, 6.272, 25.566], [10.56, 1.023, 25.578], [6.597, 2.309, 21.499], [1.811, 9.036, 23.809], [0.205, 5.05, 21.999], [3.42, 4.791, 21.92], [1.811, 7.564, 25.198], [3.824, 2.153, 21.623], [1.463, 2.732, 18.078], [8.813, 3.791, 23.812], [1.935, 9.835, 20.099], [6.845, 5.423, 17.83], [3.767, 6.854, 18.339], [8.34, 4.084, 18.163], [5.32, 1.065, 23.617], [8.812, 6.318, 23.612], [3.559, 8.712, 25.628], [6.986, 9.921, 21.941], [4.893, 3.25, 19.265], [9.582, 5.942, 18.369], [5.321, 0.719, 21.455], [1.812, 2.317, 25.203], [9.843, 5.942, 20.34], [5.312, 7.565, 25.201], [0.309, 2.382, 21.843], [5.078, 0.252, 19.528], [10.564, 4.903, 24.095], [3.563, 6.269, 25.57], [1.817, 6.313, 23.612], [10.56, 8.713, 25.625], [3.562, 10.15, 24.1], [4.888, 5.092, 18.0], [7.061, 6.273, 25.569], [7.062, 8.714, 25.627], [8.813, 1.071, 23.617], [1.908, 0.898, 21.456], [1.814, 3.784, 23.808], [0.996, 7.181, 20.186], [3.563, 3.464, 25.625], [3.563, 4.902, 24.095], [8.811, 7.568, 25.196], [5.314, 2.319, 25.199], [3.565, 1.022, 25.569], [8.943, 9.539, 21.195], [1.808, 1.064, 23.62], [4.167, 7.98, 20.861], [8.693, 4.412, 16.215], [7.062, 10.156, 24.102], [8.756, 2.592, 21.582], [8.771, 4.125, 20.289], [1.949, 2.222, 19.977], [8.813, 2.318, 25.203], [6.406, 8.126, 19.442], [10.711, 9.991, 22.027], [7.067, 1.024, 25.577], [3.493, 10.162, 22.063], [9.872, 9.452, 19.412], [1.684, 3.89, 21.257], [9.828, 3.138, 14.881], [8.242, 5.852, 12.16], [8.853, 0.778, 18.056], [2.445, 10.207, 16.357], [8.678, 7.489, 21.012], [2.748, 4.369, 17.569], [8.501, 2.126, 13.349], [8.166, 9.839, 14.654], [7.268, 2.403, 18.35], [9.37, 1.245, 15.939], [1.511, 6.374, 17.811], [4.322, 9.452, 17.127], [4.846, 7.48, 14.842], [0.476, 9.617, 11.904], [0.879, 0.598, 18.019], [9.991, 2.845, 18.126], [1.131, 4.667, 19.557], [6.894, 0.072, 12.698], [3.115, 1.465, 13.786], [4.163, 6.445, 13.021], [2.155, 9.834, 13.073], [5.715, 9.687, 14.491], [0.556, 10.102, 14.81], [3.373, 3.421, 15.596], [1.582, 8.641, 17.826], [5.302, 5.564, 20.079], [6.336, 7.0, 21.227], [8.381, 6.622, 16.048], [6.702, 0.364, 16.835], [2.282, 7.911, 21.604], [8.759, 0.976, 20.518], [3.528, 9.14, 11.723], [3.963, 3.811, 13.304]]}, "run_times": ["melt and quench of 2 cells with the learned potential PET-MAD, 64 runs (177 atoms): 2,506 to 5,642 s each on 4 vCPUs (AMD EPYC, Intel Xeon).", "r²SCAN relaxation in VASP, 128 runs (177 atoms): 2,319 to 20,330 s each on 16 vCPUs (AMD EPYC, Intel Xeon).", "HSE06 single point in VASP, 4 runs (177 atoms): 1,984 to 5,320 s each on 16 vCPUs (AMD EPYC)."]}